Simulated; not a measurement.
{"formula": "CaYAl3O7", "space_group": "Cmm2", "property": "band gap under pressure", "method": {"name": "r²SCAN, from cells of slightly less and more volume with the shape and atoms relaxed, at 0 K", "program": "dft", "known_error": "In our tests of r²SCAN on nine mostly stiff crystals without moments, the gap's dE/d ln V was on average 1.0 eV from the measured one and its dE/dP 7 meV per GPa, though a soft crystal's error per GPa can be many times that."}, "notes": ["The remaining notes are on the crystal's structure and ground state.", "The gap in r²SCAN is typically 20 to 30% too narrow, by our tests."], "caution": "Some of these results are doubtful; see the notes after them.", "values": {"gap_slope_with_pressure_meV_per_GPa": 29.8, "gap_slope_with_log_volume_eV": -3.57, "least_direct_gap_slope_with_log_volume_eV": -3.31, "hydrostatic_bulk_modulus_GPa": 120}, "structure": {"cell": {"a": 10.866, "b": 10.878, "c": 5.042}, "sites": [["Ca", "4e", 0, 0.1599, 0], ["Y", "4d", 0.3391, 0, 0.0316], ["Al", "4c", 0.25, 0.25, 0.516], ["Al", "4d", 0.146, 0, 0.4729], ["Al", "4e", 0, 0.3562, 0.5596], ["O", "2a", 0, 0, 0.3347], ["O", "2b", 0, 0.5, 0.7177], ["O", "4d", 0.1529, 0, 0.8146], ["O", "4e", 0, 0.3688, 0.2163], ["O", "8f", 0.1248, 0.2863, 0.7169], ["O", "8f", 0.2214, 0.1225, 0.3118]], "relaxed_in": "r²SCAN", "starting_structure": "a calculated one from the Alexandria database"}, "ground_state": {"method": "r²SCAN", "program": "dft", "energy_above_hull_meV_per_atom": 34, "band_gap_eV": 4.94, "magnetic_order": "none"}, "notes_on_the_results": {"notes": ["With 2% less and more volume (steps of 0.02 in ln V), and the shape and atoms relaxed, the pressure changes by +2.51 and −2.29 GPa, which is a bulk modulus of 120 GPa. Each 1% of volume changes a by 0.25%, b by 0.39% and c by 0.36%.", "The r²SCAN gap changes by +70 meV when squeezed and by −73 meV when stretched, so dE/d ln V is −3.57 eV and dE/dP is 29.8 meV per GPa.", "The least direct gap changes by +64 meV when squeezed and by −68 meV when stretched, so its dE/d ln V is −3.31 eV and its dE/dP is 27.6 meV per GPa.", "Its elastic constants didn't settle whether the structure is mechanically stable, and these results are for it with its symmetry kept."]}, "run_times": {"this_property": ["r²SCAN relaxation in a fixed cell, 6 runs (24 atoms, 128 k-points): from 17 s (2 steps) to 30 s (5 steps) on 16 vCPUs (AMD EPYC), summing to 2.5 min.", "r²SCAN single point with band energies, 3 runs (24 atoms, 45 k-points, bands at 19 k-points): 19 to 20 s each on 4 vCPUs (AMD EPYC), summing to 58 s.", "Together these used 44 vCPU-minutes."]}}